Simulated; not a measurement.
{"formula": "InAl2As3", "space_group": "Cc", "property": "spin–orbit splittings at the band edges", "method": {"name": "r²SCAN with spin–orbit coupling", "program": "dft", "known_error": "In our tests on 11 semiconductors with no atom heavier than tellurium, r²SCAN's split-off energies were typically 5% under the measured ones (in Carrier and Wei, arXiv:cond-mat/0403409), while its gaps are usually too narrow, and its spin splittings have had only one test against measurement (Sakano et al., arXiv:1205.3005)."}, "notes": ["The bands, and so the gap, were made self-consistent with spin–orbit coupling, with no atom moved.", "The remaining notes are on the crystal's structure and ground state.", "The gap in r²SCAN+rVV10 is typically 20 to 30% too narrow, by our tests."], "values": {"r²SCAN_gap_without_the_coupling_eV": 1.76, "r²SCAN_gap_with_the_coupling_eV": 1.67, "valence_top_at": "Γ", "conduction_bottom_at": "Γ", "valence_split_off_energy_eV": 0.31, "valence_spin_splitting_meV": 0, "valence_spin_splitting_coefficient_α_eV_Å": 0.06, "conduction_spin_splitting_meV": 0, "conduction_spin_splitting_coefficient_α_eV_Å": "under 0.05"}, "structure": {"cell": {"a": 7.094, "b": 12.305, "c": 7.089, "beta": 109.35}, "sites": [["In", "4a", 0, 0.0863, 0], ["Al", "4a", 0.0007, 0.2534, 0.5007], ["Al", "4a", 0.0005, 0.4172, 1.0001], ["As", "4a", 0.1076, 0.4178, 0.3676], ["As", "4a", 0.1329, 0.2605, 0.8694], ["As", "4a", 0.1367, 0.0926, 0.3902]], "relaxed_in": "r²SCAN+rVV10", "starting_structure": "a calculated one from the Alexandria database"}, "ground_state": {"method": "r²SCAN+rVV10", "program": "dft", "energy_above_hull_meV_per_atom": 3, "magnetic_order": "none"}, "notes_on_the_results": {"notes": ["Without the coupling, the valence edge at Γ has three levels within 30 meV. With it, the second pair of levels there lies 19 meV lower than the first, and the third 318 meV lower. That fits one threefold level which the crystal field has split, with a split-off energy of 308 meV, though the levels' orbitals weren't examined.", "Without the coupling, the conduction edge isn't a threefold level that lies clear of the other bands, so it gets no split-off energy.", "Spins at the valence edge: the band's two branches lie within 1 meV of each other. Near Γ they part by 2αk, with a linear coefficient α of 0.06 eV Å roughly across [1 0 −1] and next to nothing along it. The spins keep mostly to one axis, along [0 1 0]. Their component along it makes up 93% of their squared length, with each direction of k weighted by its splitting squared. But the spin–orbit field that splits the branches keeps less to one axis than the spins do, since they follow it more fully along some axes than along others. The field's share, which is the largest α² over the sum of α² along α's three principal axes, is 77%, and counts as the overall share.", "Spins at the conduction edge: the band's two branches lie within 1 meV of each other. Near Γ they have no splitting that is linear in k, or one with a coefficient under 0.05 eV Å."]}, "run_times": {"this_property": ["r²SCAN single point, 2 runs (12 atoms): 11 s (36 k-points) and 28 s (135 k-points) on 4 vCPUs (AMD EPYC).", "r²SCAN single point with band energies (12 atoms, 36 k-points, bands at 64 k-points): 12 s on 16 vCPUs (AMD EPYC).", "r²SCAN single point with band energies (12 atoms, 36 k-points, bands at 21 k-points): 17 s on 4 vCPUs (AMD EPYC).", "r²SCAN+SOC single point with band energies (12 atoms, 36 k-points, with a search for the band edges): 6.9 min on 16 vCPUs (AMD EPYC).", "Together these used 2.0 vCPU-hours."]}}